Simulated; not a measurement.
{"formula": "YScO3", "space_group": "P6_3cm", "property": "point defect", "of": {"defect": "Sc on Y's site", "site": ["Y", "4b", "1/3", "2/3", 0.0382]}, "method": {"name": "r²SCAN supercell at one k-point, searched from several starting structures in PBEsol, relaxed in VASP, given its energies by single points in our DFT code, corrected for its size, and set against HSE06's band edges", "program": "VASP 6.6.1 for the supercells' structures, with our DFT code for their energies, our DFT code for the band edges and the permittivity, and pydefect 0.10.1 for the correction", "known_error": "This sort of defect wasn't checked systematically, but donors' levels deeper than 0.1 eV were 0.4 eV from measured ones on average, and anion vacancies' 0.6 eV, and localised holes were up to 0.8 eV too deep; formation energies were 0.5 eV off for Schottky and Frenkel pairs, nearly all in halides, and a like calculation of neutral oxygen vacancies was 0.8 eV off. All those tests but the oxygen vacancies' had VASP's energies for the supercells, and not our DFT code's. The cells weren't relaxed again in our DFT code, which would usually change the energies only slightly. A capture's relaxation and emission peak are more sensitive to that."}, "notes": ["Where Sc has a partly filled d or f shell, its levels are less sure, since r²SCAN misplaces such a shell.", "The remaining notes are on the crystal's structure and ground state.", "The gap in r²SCAN is typically 20 to 30% too narrow, by our tests."], "caution": "The crystal's structure or ground state is in some doubt; see the notes after the results.", "values": {"host_band_gap_eV": 4.88, "stable_charges": null, "transition_levels": [{"charges": "+2/+1", "above_valence_band_eV": null, "below_conduction_band_eV": null}, {"charges": "+1/0", "above_valence_band_eV": null, "below_conduction_band_eV": null}], "formation_energy_with_fermi_level_at_valence_band_top_eV": {"+2": null, "+1": -0.18, "0": 0.5}, "formation_energy_with_fermi_level_in_mid_gap_eV": 0.5, "growth_for_these_energies": {"favours_the_defect": "most", "chemical_potentials_from_elements_at_0_K_eV": {"Sc": -7.99, "Y": -8.04}, "in_equilibrium_with": ["the phases into which the crystal would decompose, in its place", "solid Sc₂O₃ from the Materials Project", "solid Y₃ScO₆ (structure by analogy)"]}, "unpaired_electrons": {"+2": null, "+1": 1, "0": 0}, "capture_of_a_carrier": {"charge_before": 1, "captures": "electron", "zero_phonon_line_eV": 4.2, "relaxation_energy_eV": 0.85, "mean_phonon_energy_meV": 60, "huang_rhys_factor": 14.3, "classical_barrier_to_nonradiative_capture_eV": 3.29, "emission_peak_if_radiative_eV": 3.35, "emission_width_at_300_K_eV": 0.59}}, "structure": {"cell": {"a": 6.168, "c": 12.178}, "sites": [["Y", "2a", 0, 0, 0], ["Y", "4b", "1/3", "2/3", 0.0382], ["Sc", "6c", 0.3337, 0, 0.2726], ["O", "2a", 0, 0, 0.2979], ["O", "4b", "1/3", "2/3", 0.2532], ["O", "6c", 0.3081, 0, 0.105], ["O", "6c", 0.3588, 0, 0.4392]], "relaxed_in": "r²SCAN", "starting_structure": "a calculated one from the Materials Project"}, "ground_state": {"method": "r²SCAN", "program": "our DFT code", "energy_above_hull_meV_per_atom": 24, "magnetic_order": "none"}, "notes_on_the_results": {"notes": ["Charges from +2 to −2 were calculated, in a supercell of 90 atoms whose images lie 10.7 Å apart. There, at one mean-value k-point, away from Γ, VASP relaxed 17 defect structures with PBEsol, and then, with r²SCAN, the best at each charge that the defect held. A relaxation stops, often at its first step in the second functional, once it is predicted to gain under 4 meV more in the first or 8 meV in the second, and that gain is counted. One that runs out of steps may have up to 50 meV left. The size correction (after Kumagai and Oba) uses a static permittivity of 13.2 to 19.0 by axis. Of two sites it is on the one that is lowest at a charge of 0, by 0.09 eV in PBEsol. Its other charges were started only there, and on another site its levels may differ.", "Aligned by the mean electrostatic potential, HSE06's valence-band top lies 0.72 eV below r²SCAN's, and its conduction-band bottom 0.50 eV above r²SCAN's, whose gap is 3.66 eV with the supercell's settings. Unless it is said below, a deep level stays put while those edges move, so its depth changes by that edge's shift.", "The formation energies and levels are from single points in our DFT code with r²SCAN, at the same k-point, on the structures that VASP relaxed: the perfect cell's and the defect's at charges of +2, +1 and 0, and also as the trapped hole distorts it. The elements' energies are our DFT code's too, as the chemical potentials are. The structures, the spins, the orbitals that decide which states count and the relaxation that follows a capture are VASP's. So are r²SCAN's own gap and band edges above, and the energy by which the perfect crystal traps a carrier, which therefore compares only roughly with the energies here.", "The level (+2/+1) isn't settled, since if the localised hole comes out too deep, it comes out too near the valence band. At the level (+1/0) the hole is localised on a single O (one with 3 Sc and 1 Y neighbours). Its energy is taken from the orbital that it empties, in the distorted cell with that orbital filled, since r²SCAN would spread it out, and moves with the valence-band top from r²SCAN to HSE06.", "At a charge of 0, it has 6 O at 2.19 Å, where Y had 7 O at 2.29 to 2.62 Å (of which 1 O is now 2.98 Å away). At a charge of +2, it has 7 O at 2.03 to 2.64 Å, where Y had 7 O at 2.29 to 2.62 Å, and lies 0.3 Å off the site, and one O atom has moved 0.8 Å off its site, and two O have formed a bond of 1.53 Å. At a charge of +1 the defect has the localised hole. 57% of its orbital is on one O, with 12% in all on two more O nearby. The first O's 3 bonds to Sc, of 2.03 Å, lengthen by 0.07 Å, and its bond to Y, of 3.20 Å, lengthens by 0.03 Å.", "These energies put the crystal 24 meV per atom above its competing phases of other formulas, which is within the functional's error, so it is taken as level with them, which narrows the chemical potentials' range or fixes them.", "At a charge of +1 the defect can capture an electron from the conduction-band bottom, which frees 4.20 eV. The atoms then move, by 1.4 amu^½ Å in mass-weighted distance, and give 0.85 eV to phonons, so the emission peaks at 3.35 eV. Of that relaxation, 0.29 eV is the correction for the cell's size, mostly for the ions' polarisation beyond it. The motion and its forces are only those within the cell. By the forces that set off that motion, the phonons' mean energy is 60 meV, and so the Huang–Rhys factor is 14. That makes the band 0.53 eV wide at half its height in the cold, and 0.59 eV at 300 K. The two states' parabolas cross 3.3 eV up, which is the classical barrier to capture without light. Any error in HSE06's gap passes into these energies. Stiff modes rule the phonons' mean energy, so the Huang–Rhys factor is a lower bound. The electron is taken from its band's edge, though by this method it first traps itself in this crystal, by perhaps 0.29 eV, which would lower the zero-phonon line by as much. In our tests in GaN, this method's emission peaks were 0.15 to 0.9 eV too low.", "By this method a hole also traps itself in the perfect crystal, by 0.38 eV, so no more than the rest of its depth binds it to the defect.", "O₂ is taken as no richer than at 1000 K and 1 bar, and all else is at 0 K. With the Fermi level near enough to the valence-band top its energy is below zero, so it would form until it had pushed the Fermi level back.", "The charge +1 came out stable by no more than this method's error, so it may not be stable at all. An electron that might trap itself beside it wasn't sought. This Sc has no valence electron left to give once the defect's charge is 0, so at +2 the further holes are on the host's atoms. Only the nearest neighbours are listed, so longer bonds may be left out. HSE06 often makes so wide a gap too narrow, by a few tenths of an eV or, in the widest, by over 2 eV, so levels may lie further from one edge or both than is given, and one just inside the true gap may be missed. The edges' error also passes into the formation energies of charged states, and of those with a shallow or localised carrier.", "With two or more holes, this defect may have a lower structure than the search found, since the atoms around it can then bond or move in more ways than were tried. So the values that this is likeliest to change aren't given, and the others are for the structures that were found.", "The remaining notes are on the crystal's structure and ground state.", "Another structure of this formula, one from the Materials Project in space group Pnma, lies 9 meV per atom below the crystal."]}, "run_times": {"this_property": ["Our DFT code, r²SCAN single point (30 atoms, 32 k-points): 16 s on 4 vCPUs (AMD EPYC).", "Our DFT code, HSE06 single point with band energies (30 atoms, 18 k-points, bands at 1 k-point): 80 s on 16 vCPUs (AMD EPYC).", "Our DFT code, r²SCAN single point with band energies (30 atoms, 75 k-points, bands at 4 k-points): 20 s on 4 vCPUs (AMD EPYC).", "Our DFT code, r²SCAN DFPT Γ-point phonons, permittivity and Born charges with their ground state (30 atoms, 32 k-points, further k-points of its own for the field's response): 98 s on 16 vCPUs (AMD EPYC).", "pydefect, finite-size charge corrections, 22 runs: 2 to 5 s each on 4 vCPUs, summing to 62 s.", "Our DFT code, r²SCAN single point, 5 runs (90 atoms, 1 k-point): from 22 s (charged cell) to 94 s on 4 vCPUs (Intel Xeon), summing to 4.3 min.", "Our DFT code, r²SCAN single point with band energies (30 atoms, 75 k-points, bands at 13 k-points): 71 s on 4 vCPUs (Intel Xeon).", "Its runs, timed or not, include those on the perfect crystal, and any on an element, but not those behind its hull of competing phases."]}}